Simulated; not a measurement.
{"formula": "Ti3NiIr2Al3", "space_group": "P-62m", "property": "relaxed structure and formation energy", "method": {"name": "r²SCAN", "program": "dft", "known_error": "On alloys and other crystals with few anions or none in our tests, it missed measured formation enthalpies by 0.05 eV per atom and volumes by 1.5% on average. Its competing phases and elements may have used any of our builds. Put on one zero, their energies agreed within 0.13 meV per atom in nine of ten, but about one magnetic run in fifty ended in another state."}, "notes": ["A learned potential took the relaxation's first steps, and DFT finished it. No distortion of lower symmetry was looked for, except any that an order of spins or orbitals brings, so the crystal may be unstable against one.", "The values with spin–orbit coupling rest on a further run, with no atom moved. All the others leave it out.", "The hull is built from a list of measured and predicted phases of these elements, in the same method. Most of those were relaxed by a learned potential and then loosely by DFT, which in a few left the potential's cell as it was.", "In our tests the cohesive energies of 22 transition metals missed by 0.4 eV per atom on average, and a compound carries its elements' errors in proportion.", "The states at the Fermi level are averaged over about 0.1 eV.", "The formation energy is relative to ω-Ti (lower in r²SCAN than its usual form), ferromagnetic fcc Ni, fcc Ir and fcc Al.", "Our list of phases has no other structure of this formula, so none was compared."], "values": {"formation_energy_eV_per_atom": -0.854, "energy_above_hull_meV_per_atom": 21, "cohesive_energy_eV_per_atom": 5.71, "band_gap_eV": 0.0, "states_at_fermi_level_per_eV_per_atom": 0.18, "unenhanced_sommerfeld_coefficient_mJ_per_K2_per_mol_of_atoms": 0.42, "density_g_per_cm3": 8.38, "volume_Å3_per_atom": 14.7, "magnetic_order": "none", "formation_energy_with_spin_orbit_eV_per_atom": -0.853, "band_gap_with_spin_orbit_eV": 0.0, "states_at_fermi_level_with_spin_orbit_per_eV_per_atom": 0.2, "dimensions_of_bonding": 3, "is_polar": false, "nearest_neighbours_Å": {"Ni–Al": 2.41, "Ir–Al": 2.66, "Ti–Ir": 2.66}, "neighbours": {"Ti": "4 Ir at 2.66 Å, 1 Ni at 2.78 Å, 6 Al (4 at 2.88 and 2 at 2.89 Å) and 2 Ti at 3.02 Å", "Ni": "6 Al at 2.41 Å and 3 Ti at 2.78 Å", "Ir": "3 Al at 2.66 Å, 6 Ti at 2.66 Å and 2 Ir at 3.02 Å", "Al": "2 Ni at 2.41 Å (78° apart), 2 Ir at 2.66 Å, 6 Ti (4 at 2.88 and 2 at 2.89 Å) and 2 Al at 3.02 Å"}, "shortest_distances_of_other_pairs_Å": {"Ni–Ni": 3.02}, "lowest_mixture_of_other_formulas": [{"formula": "Ti13Ir8Al9", "space_group": "R3m", "share_of_atoms": 0.714, "formation_energy_eV_per_atom": -0.921, "structure_is_by_analogy": true}, {"formula": "NiAl", "space_group": "Pm-3m", "share_of_atoms": 0.191, "formation_energy_eV_per_atom": -0.676, "structure_is_from": "the Materials Project"}, {"formula": "Ir2TiAl", "space_group": "I4/mmm", "share_of_atoms": 0.064, "formation_energy_eV_per_atom": -1.078, "structure_is_from": "OQMD"}, {"formula": "Ni2TiAl", "space_group": "Fm-3m", "share_of_atoms": 0.032, "formation_energy_eV_per_atom": -0.636, "structure_is_from": "the Materials Project"}], "energy_above_that_mixture_meV_per_atom": 21}, "structure": {"cell": {"a": 7.113, "c": 3.019}, "sites": [["Ti", "3f", 0.391, 0, 0], ["Ni", "1a", 0, 0, 0], ["Ir", "2d", "1/3", "2/3", 0.5], ["Al", "3g", 0.7368, 0, 0.5]], "relaxed_in": "r²SCAN", "before_relaxation": {"source": "a calculated one from the Open Quantum Materials Database", "space_group": "P-62m", "cell": {"a": 7.152, "c": 3.024}, "sites": [["Ti", "3f", 0.391, 0, 0], ["Ni", "1a", 0, 0, 0], ["Ir", "2d", "1/3", "2/3", 0.5], ["Al", "3g", 0.7355, 0, 0.5]]}}, "notes_on_the_results": {"notes": ["No lower state came from starting with parallel spins."]}, "run_times": {"relaxation_and_ground_state": ["The learned potential PET-OMat, first guess at the structure, which DFT may not use (9 atoms): 8 s on 4 vCPUs (AMD EPYC).", "r²SCAN single point, 5 runs (9 atoms): from 9 s (300 k-points, light settings) to 17 s (784 k-points) on 4 vCPUs (AMD EPYC), summing to 70 s.", "r²SCAN relaxation (9 atoms, 324 k-points, 4 steps): 17 s on 4 vCPUs (AMD EPYC).", "r²SCAN single point with band energies (9 atoms, 468 k-points, bands at 156 k-points): 25 s on 4 vCPUs (AMD EPYC).", "r²SCAN single point with density of states (9 atoms, 160 k-points, 1,280-point k-mesh for the density of states): 18 s on 4 vCPUs (AMD EPYC).", "r²SCAN+SOC single point with density of states (9 atoms, 160 k-points, 1,280-point k-mesh for the density of states): 18 s on 16 vCPUs (AMD EPYC).", "Together these used 14 vCPU-minutes."]}}